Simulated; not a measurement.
{"formula": "V5Pt4Ga", "space_group": "P4/mmm", "property": "electric field gradients and quadrupole couplings", "method": {"name": "r²SCAN", "program": "dft", "known_error": "These runs use the DFT code's usual PAW data, as the ground state did."}, "notes": ["The gradients are for atoms at rest. Vzz is the tensor's principal value of largest size. A coupling is the size of eQVzz/h, for the isotope's tabulated quadrupole moment Q (Stone, IAEA, INDC(NDS)-0833, 2021). A site's number counts its element's sites in the structure's order.", "Spin–orbit coupling is left out, which can move the gradients at and beside Pt. In our tests it moved some heavy elements' by next to nothing, and Bi's in Bi₂Se₃ by over half.", "The gradients are those of the magnetic state, whose order, uneven filling of the orbitals or slight distortion can give a site a gradient or an asymmetry that the structure's symmetry forbids. Where it makes a site's atoms differ, the largest is given. An NQR line leaves out the hyperfine field of that order, which would split it.", "The remaining notes are on the crystal's structure and ground state.", "r²SCAN can give a metal moments that are too large, or that the real one lacks, and can choose the wrong order.", "r²SCAN's large moments on V made several metals' volumes over 5% too large in our tests."], "caution": "Some of these results are doubtful; see the notes after them.", "values": {"sites": {"V1": {"Vzz_1e21_V_per_m2": 2.33, "asymmetry": 0.0, "isotope": "51V", "quadrupole_coupling_size_MHz": 2.93, "highest_NQR_line_MHz": 0.628}, "V2": {"Vzz_1e21_V_per_m2": 2.56, "asymmetry": 0.0, "isotope": "51V", "quadrupole_coupling_size_MHz": 3.22, "highest_NQR_line_MHz": 0.689}, "V3": {"Vzz_1e21_V_per_m2": -0.07, "asymmetry": 0.0, "isotope": "51V", "quadrupole_coupling_size_MHz": 0.094, "highest_NQR_line_MHz": 0.02}, "Pt1": {"Vzz_1e21_V_per_m2": -2.48, "asymmetry": 0.0, "Vzz_axis": "along c"}, "Pt2": {"Vzz_1e21_V_per_m2": -3.16, "asymmetry": 0.0, "Vzz_axis": "along c"}, "Ga": {"Vzz_1e21_V_per_m2": -8.35, "asymmetry": 0.0, "isotope": "69Ga", "quadrupole_coupling_size_MHz": 34.5, "highest_NQR_line_MHz": 17.3}}}, "structure": {"cell": {"a": 2.711, "c": 19.384}, "sites": [["V", "1a", 0, 0, 0], ["V", "2g", 0, 0, 0.2], ["V", "2g", 0, 0, 0.4001], ["Pt", "2h", 0.5, 0.5, 0.0999], ["Pt", "2h", 0.5, 0.5, 0.2981], ["Ga", "1d", 0.5, 0.5, 0.5]], "relaxed_in": "r²SCAN", "starting_structure": "a calculated one from the Alexandria database"}, "ground_state": {"method": "r²SCAN", "program": "dft", "energy_above_hull_meV_per_atom": 39, "magnetic_order": "antiferromagnetic"}, "notes_on_the_results": {"notes": ["By Löwdin's projections in the DFT code, Pt1's d orbitals hold 8.87 electrons, and dxy + dx²−y² − (dxz + dyz)/2 − dz² is −0.02, with z along the axis of Vzz; Pt2's d orbitals hold 8.87 electrons, and dxy + dx²−y² − (dxz + dyz)/2 − dz² is −0.03, with z along the axis of Vzz. These counts move charge from anions to cations, so they compare only between sites with like neighbours, and to about 0.03 electron. A positive imbalance makes Vzz more positive, but uneven p orbitals, which aren't counted, often outweigh it.", "The gradient at Pt1 and Pt2 is what is left of large parts that cancel.", "At V1, V2, V3 and Ga, a coarser mesh of k-points may change the gradient by up to a quarter, or by 0.04 × 10²¹ V/m² where it is small.", "We haven't compared a gradient at Pt1 and Pt2 with measurement, so the known error doesn't cover it."]}, "run_times": {"this_property": ["r²SCAN single point with electric field gradients (20 atoms, 648 k-points, spin-polarised): 58 s on 16 vCPUs (Intel Xeon).", "r²SCAN single point with electric field gradients on a coarser k-mesh as a check (20 atoms, 324 k-points, spin-polarised): 5.9 min on 4 vCPUs (Intel Xeon).", "r²SCAN single point (20 atoms, 324 k-points, spin-polarised): 50 s on 16 vCPUs (AMD EPYC).", "Together these used 52 vCPU-minutes."]}}